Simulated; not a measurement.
{"material": "amorphous SiO₂/largely crystalline HfO₂ with an oxide layer of 75% Nb and 25% Dy", "family": "dipole layers between amorphous silica and largely crystalline hafnia", "design": {"dopant": "Dy", "codopant": "Nb", "share": 75}, "added_cations_1e14_per_cm2": {"Dy": 1.81, "Nb": 5.44}, "method": "Learned potentials made this structure. NEP89 quenched the two films, and PET-MAD relaxed them, and then, with every mass set to 25 u, melted the middle of the stack at 5000 K, held it at 3200 K for 4.5 ps, cooled it to 1400 K in 9 ps and then to 100 K, and relaxed it. r²SCAN in our DFT code at 500 eV (PAW, Γ point, dipole correction) then relaxed it for up to 12 steps, towards 0.12 eV/Å. Atoms tagged 0 stayed where the potentials put them, and those tagged 2 moved as one body. The undoped stacks' and crystalline oxides' values were calculated beforehand in our DFT code, with the same PAW files. A threshold shift is the vacuum step of a blank, which is the same stack with a layer of HfO₂, less this stack's. The learned potential is poor for open 4f shells, so it melted Y in place of Dy, and only the DFT relaxation tells the two apart. There Dy is trivalent, with its 4f electrons held in the core, so their levels are left out of the gap.", "check_against_measurements": "This method missed its check: for six elements, differences between mean shifts were 0.32 V off, where 0.25 was allowed and predicting no change gives 0.44. That supports a large change's direction, and not its size. The other quantities are unchecked. Measured with Dy alone, in other stacks: about −0.25 V from a 1 nm cap, of which an unknown share reached the interface (Van Elshocht et al., Journal of Vacuum Science and Technology B 27, 209, 2009). No measured shift was compared for Nb.", "limits": "There is no silicon channel, gate metal or fixed charge, and the layer was put at the interface by hand. The potentials have no explicit long-range electrostatics. PET-MAD's energies favour large dipoles more than r²SCAN's do, so it probably exaggerates differences between layers. The slab's free faces can set its gap. The melt's height is fixed by an assumed volume for each oxide, which the added thickness mostly repeats.", "note": "This is one small glass. Its step scatters from glass to glass by 0.6 to 1.2 V, depending on the layer, so only the mean of many is a prediction. A state's shares are as our DFT code divides it among the atoms, and another division would give other shares.", "caution": "Some of these results are doubtful; see the notes after them.", "zero_of_the_shifts": "The blank only adds HfO₂ to HfO₂, which should shift nothing, yet its vacuum step lies 0.26 ± 0.05 V from that of the stack with no layer, for an unknown cause. So the zero of these shifts is unsure by about that much, and those from the blank were mostly more negative than the measured ones. This layer's mean shift is negative from the blank and positive from the stack with no layer, so the calculation doesn't show which way it moves a threshold.", "threshold_shift_of_all_cells_V": {"mean": -0.151, "standard_error": 0.07, "cells": 128, "mean_from_the_stack_with_no_layer": 0.113}, "r2SCAN": {"vacuum_step_hafnia_less_silica_eV": -2.359, "slab_gap_eV": 2.819, "highest_filled_state_shares": {"O": 0.93, "Si": 0.04, "Hf": 0.0, "Dy": 0.01, "Nb": 0.02}, "lowest_empty_state_shares": {"O": 0.3, "Si": 0.0, "Hf": 0.03, "Dy": 0.0, "Nb": 0.66}, "threshold_shift_V": 0.737, "largest_force_left_eV_per_angstrom": 0.084, "dopants": {"Dy": {"effective_coordination_number": 5.81, "oxygen_bond_angstrom": 2.284, "share_of_its_oxygens_on_Si": 0.08, "share_of_its_oxygens_on_Hf": 0.58}, "Nb": {"effective_coordination_number": 4.27, "oxygen_bond_angstrom": 1.904, "share_of_its_oxygens_on_Si": 0.04, "share_of_its_oxygens_on_Hf": 0.57}}, "Si_O_Si_bridges": 47, "oxygens_on_one_Si": 2, "O_O_bonds": 0}, "structure_from_the_learned_potentials": {"cell_angstrom": [10.5, 10.5, 30.0], "elements": "O Si O Si O O O Si Si Si Si O O O O O O O Si O O O O O O O O Si Si O O O Si Si Si Si O O O O O Si O Si Si O O Si O O O Si Si Si O O Si O O O O O O O O O O Si Si O O Si O O O O Hf O Hf O Hf O O O O O O O Hf O O O O Hf O Hf Hf Hf Hf Hf O O O O O O O O Hf Hf O O O O O O O O Hf Hf O O Hf O Hf O O Hf O Hf O Hf O O Hf O Hf O Hf Hf O Hf O O O O Dy O O Nb O Nb Nb O Nb O O O O O O Nb O Nb Dy O O O O O", "tags": "11100011011101111000110011011101001011001111000111100000000100000100000112211211111112122112122122112222121111211122211212222222211211212212112211111111111111111111111111", "positions_angstrom": [[8.391, 6.049, 12.136], [3.507, 1.851, 12.298], [6.591, 2.416, 10.15], [8.991, 2.382, 6.526], [5.299, 9.043, 7.426], [9.316, 6.219, 5.44], [1.465, 9.054, 12.337], [9.374, 1.39, 11.386], [4.609, 7.704, 8.009], [1.301, 3.47, 11.33], [6.578, 2.567, 11.778], [3.235, 1.654, 10.707], [9.418, 9.768, 7.788], [0.259, 2.212, 11.123], [7.133, 5.344, 9.929], [2.506, 3.186, 12.409], [4.178, 5.273, 9.812], [3.86, 3.095, 8.314], [1.38, 1.75, 6.885], [6.755, 5.609, 5.433], [3.13, 4.686, 16.299], [4.596, 7.794, 9.613], [10.026, 8.776, 5.439], [5.055, 3.831, 6.174], [6.658, 4.114, 12.199], [8.803, 1.004, 9.926], [8.08, 2.36, 7.88], [4.365, 6.618, 10.7], [9.906, 5.785, 11.559], [0.395, 6.888, 12.194], [10.437, 7.407, 7.638], [8.063, 1.926, 12.23], [5.292, 5.45, 6.106], [2.692, 6.386, 6.457], [2.606, 0.793, 9.541], [8.342, 5.941, 9.066], [5.676, 6.541, 11.658], [9.717, 5.717, 9.932], [0.071, 2.704, 6.799], [8.96, 0.892, 5.822], [1.92, 4.054, 9.917], [1.857, 7.488, 12.506], [0.191, 4.458, 11.987], [0.519, 9.602, 11.119], [9.948, 10.167, 6.29], [8.339, 5.241, 7.625], [8.464, 3.611, 5.607], [7.512, 1.539, 9.139], [9.961, 10.491, 11.97], [1.582, 10.214, 10.106], [10.434, 0.979, 15.228], [4.161, 2.634, 6.792], [5.199, 0.071, 7.94], [8.218, 5.172, 6.006], [0.951, 0.298, 6.287], [2.693, 2.35, 6.12], [10.4, 7.28, 6.007], [2.547, 5.174, 7.551], [3.906, 0.121, 8.919], [10.222, 8.598, 10.118], [8.208, 7.57, 8.907], [5.4, 6.366, 7.473], [3.919, 6.022, 5.423], [6.625, 0.3, 8.648], [1.715, 1.569, 8.449], [5.167, 2.029, 12.398], [4.995, 1.237, 6.814], [9.597, 8.398, 8.638], [3.162, 4.442, 8.878], [3.12, 7.67, 7.351], [1.366, 6.71, 5.606], [6.954, 5.535, 11.537], [0.363, 10.083, 20.747], [1.719, 9.763, 24.572], [1.72, 6.266, 24.577], [9.853, 4.606, 18.625], [3.491, 4.497, 20.605], [1.717, 2.763, 24.573], [8.319, 4.797, 17.109], [10.455, 6.062, 20.744], [3.708, 1.084, 20.502], [7.865, 6.365, 20.383], [10.446, 0.964, 18.5], [5.419, 9.319, 20.959], [7.879, 1.592, 19.267], [4.124, 4.516, 22.563], [7.289, 8.152, 15.878], [9.373, 4.521, 22.562], [2.87, 8.014, 24.148], [6.86, 8.068, 18.604], [8.148, 9.875, 20.854], [9.377, 8.013, 22.564], [9.1, 6.679, 17.489], [2.866, 1.014, 24.145], [6.645, 1.016, 22.76], [9.343, 0.845, 20.419], [0.284, 9.764, 23.043], [5.534, 6.265, 23.047], [3.739, 7.897, 20.497], [7.142, 8.342, 20.628], [9.37, 1.02, 22.56], [1.399, 4.516, 22.758], [9.41, 9.768, 24.511], [9.408, 2.768, 24.513], [2.816, 6.275, 21.086], [9.412, 6.265, 24.519], [5.064, 0.721, 19.169], [3.026, 1.404, 15.736], [1.412, 9.766, 18.833], [9.011, 4.678, 20.501], [6.649, 4.517, 22.757], [4.263, 7.047, 16.108], [5.192, 2.802, 20.806], [1.683, 4.94, 14.245], [4.12, 1.015, 22.563], [6.971, 6.265, 24.576], [4.161, 9.766, 24.521], [7.352, 4.213, 19.102], [6.236, 5.94, 19.117], [8.116, 1.016, 24.145], [2.88, 9.737, 20.33], [4.161, 6.263, 24.516], [8.12, 8.014, 24.147], [1.404, 8.015, 22.757], [2.866, 4.513, 24.147], [6.968, 2.767, 24.574], [6.651, 8.014, 22.759], [5.53, 2.766, 23.047], [6.97, 9.764, 24.574], [6.174, 2.398, 18.964], [10.237, 8.62, 18.382], [5.532, 9.764, 23.048], [5.408, 6.509, 20.932], [9.58, 4.926, 15.522], [0.281, 2.766, 23.044], [2.064, 7.669, 18.973], [8.118, 4.516, 24.146], [1.395, 1.015, 22.756], [0.277, 6.625, 18.803], [0.283, 6.266, 23.047], [4.578, 4.719, 18.897], [3.175, 6.019, 17.801], [4.126, 8.021, 22.566], [4.158, 2.765, 24.515], [5.056, 9.742, 16.74], [2.513, 2.76, 20.727], [1.072, 2.924, 19.001], [6.577, 5.812, 17.112], [1.208, 6.194, 16.951], [3.433, 5.826, 14.697], [4.577, 7.319, 18.604], [9.56, 1.418, 16.739], [3.908, 0.849, 17.157], [0.666, 2.994, 16.788], [0.869, 4.632, 15.854], [8.536, 10.348, 16.93], [2.509, 7.46, 13.985], [10.313, 8.641, 15.445], [2.015, 4.902, 19.054], [5.212, 2.239, 17.195], [2.985, 6.916, 11.494], [5.754, 8.056, 16.911], [2.267, 9.797, 17.011], [9.089, 8.504, 16.692], [1.754, 10.25, 14.758], [2.967, 0.684, 13.227], [4.637, 5.155, 13.712], [2.601, 1.249, 18.661], [8.295, 2.802, 16.664], [10.122, 2.824, 20.785]]}, "structure_after_r2SCAN": {"cell_angstrom": [10.5, 10.5, 30.0], "elements": "O Si O Si O O O Si Si Si Si O O O O O O O Si O O O O O O O O Si Si O O O Si Si Si Si O O O O O Si O Si Si O O Si O O O Si Si Si O O Si O O O O O O O O O O Si Si O O Si O O O O Hf O Hf O Hf O O O O O O O Hf O O O O Hf O Hf Hf Hf Hf Hf O O O O O O O O Hf Hf O O O O O O O O Hf Hf O O Hf O Hf O O Hf O Hf O Hf O O Hf O Hf O Hf Hf O Hf O O O O Dy O O Nb O Nb Nb O Nb O O O O O O Nb O Nb Dy O O O O O", "tags": "11100011011101111000110011011101001011001111000111100000000100000100000112211211111112122112122122112222121111211122211212222222211211212212112211111111111111111111111111", "positions_angstrom": [[8.411, 6.065, 12.145], [3.524, 1.879, 12.288], [6.613, 2.426, 10.151], [8.991, 2.382, 6.526], [5.299, 9.043, 7.426], [9.316, 6.219, 5.44], [1.488, 9.065, 12.331], [9.384, 1.391, 11.384], [4.609, 7.704, 8.009], [1.306, 3.481, 11.33], [6.6, 2.576, 11.775], [3.237, 1.677, 10.703], [9.418, 9.768, 7.788], [0.264, 2.222, 11.135], [7.144, 5.341, 9.939], [2.515, 3.205, 12.411], [4.178, 5.268, 9.821], [3.86, 3.095, 8.314], [1.38, 1.75, 6.885], [6.755, 5.609, 5.433], [3.256, 4.814, 16.356], [4.598, 7.789, 9.615], [10.026, 8.776, 5.439], [5.055, 3.831, 6.174], [6.695, 4.12, 12.21], [8.809, 1.004, 9.928], [8.08, 2.36, 7.88], [4.377, 6.614, 10.7], [9.929, 5.803, 11.567], [0.434, 6.886, 12.227], [10.437, 7.407, 7.638], [8.072, 1.918, 12.234], [5.292, 5.45, 6.106], [2.692, 6.386, 6.457], [2.613, 0.803, 9.539], [8.342, 5.941, 9.066], [5.689, 6.532, 11.659], [9.721, 5.725, 9.944], [0.071, 2.704, 6.799], [8.96, 0.892, 5.822], [1.918, 4.062, 9.918], [1.892, 7.513, 12.527], [0.202, 4.468, 12.002], [0.531, 9.607, 11.117], [9.948, 10.167, 6.29], [8.339, 5.241, 7.625], [8.464, 3.611, 5.607], [7.518, 1.538, 9.135], [9.97, 10.493, 11.968], [1.595, 10.223, 10.116], [10.649, 1.075, 15.292], [4.161, 2.634, 6.792], [5.199, 0.071, 7.94], [8.218, 5.172, 6.006], [0.951, 0.298, 6.287], [2.693, 2.35, 6.12], [10.4, 7.28, 6.007], [2.547, 5.174, 7.551], [3.906, 0.121, 8.919], [10.231, 8.601, 10.118], [8.208, 7.57, 8.907], [5.4, 6.366, 7.473], [3.919, 6.022, 5.423], [6.625, 0.3, 8.648], [1.715, 1.569, 8.449], [5.18, 2.058, 12.393], [4.995, 1.237, 6.814], [9.597, 8.398, 8.638], [3.162, 4.442, 8.878], [3.12, 7.67, 7.351], [1.366, 6.71, 5.606], [6.978, 5.541, 11.542], [0.436, 10.222, 20.842], [1.756, 9.901, 24.675], [1.758, 6.403, 24.68], [9.982, 4.714, 18.727], [3.583, 4.655, 20.696], [1.755, 2.9, 24.676], [8.476, 4.925, 17.197], [10.546, 6.189, 20.835], [3.803, 1.237, 20.585], [7.944, 6.474, 20.544], [10.559, 1.108, 18.587], [5.499, 9.442, 21.058], [7.962, 1.736, 19.364], [4.162, 4.653, 22.666], [7.446, 8.268, 16.001], [9.411, 4.659, 22.665], [2.907, 8.152, 24.251], [6.982, 8.182, 18.736], [8.227, 10.018, 20.976], [9.415, 8.151, 22.666], [9.252, 6.792, 17.601], [2.904, 1.151, 24.248], [6.682, 1.154, 22.862], [9.426, 0.98, 20.511], [0.321, 9.901, 23.146], [5.572, 6.403, 23.15], [3.828, 8.036, 20.576], [7.238, 8.473, 20.764], [9.408, 1.158, 22.663], [1.436, 4.653, 22.861], [9.448, 9.905, 24.614], [9.446, 2.905, 24.616], [2.899, 6.423, 21.177], [9.449, 6.403, 24.622], [5.179, 0.866, 19.27], [3.255, 1.418, 15.728], [1.526, 9.912, 18.925], [9.11, 4.806, 20.595], [6.686, 4.654, 22.86], [4.412, 7.165, 16.172], [5.278, 2.944, 20.912], [1.838, 5.032, 14.286], [4.158, 1.152, 22.666], [7.009, 6.402, 24.679], [4.199, 9.904, 24.624], [7.479, 4.342, 19.204], [6.361, 6.071, 19.231], [8.153, 1.153, 24.248], [2.97, 9.89, 20.437], [4.199, 6.4, 24.619], [8.158, 8.152, 24.25], [1.441, 8.152, 22.86], [2.904, 4.65, 24.25], [7.005, 2.905, 24.677], [6.689, 8.151, 22.862], [5.568, 2.904, 23.15], [7.007, 9.901, 24.676], [6.263, 2.548, 19.056], [10.384, 8.742, 18.46], [5.569, 9.902, 23.151], [5.477, 6.638, 21.032], [9.758, 5.072, 15.626], [0.319, 2.903, 23.147], [2.206, 7.808, 19.058], [8.156, 4.653, 24.249], [1.433, 1.152, 22.859], [0.433, 6.73, 18.891], [0.321, 6.404, 23.15], [4.694, 4.851, 18.994], [3.317, 6.137, 17.864], [4.164, 8.158, 22.669], [4.195, 2.902, 24.618], [5.201, 9.845, 16.876], [2.603, 2.914, 20.826], [1.173, 3.06, 19.113], [6.724, 5.941, 17.226], [1.351, 6.307, 17.028], [3.572, 5.962, 14.753], [4.702, 7.432, 18.684], [9.763, 1.555, 16.784], [4.046, 0.959, 17.23], [0.836, 3.109, 16.876], [1.044, 4.74, 15.908], [8.754, 10.466, 16.982], [2.583, 7.551, 14.003], [10.484, 8.737, 15.522], [2.133, 5.053, 19.138], [5.312, 2.375, 17.284], [3.019, 6.914, 11.531], [5.906, 8.157, 17.019], [2.386, 9.931, 17.117], [9.261, 8.625, 16.767], [1.906, 10.282, 14.817], [2.999, 0.708, 13.221], [4.779, 5.243, 13.817], [2.723, 1.405, 18.739], [8.491, 2.925, 16.727], [10.221, 2.953, 20.902]]}, "notes_on_the_results": {"known_limit": "Where our DFT code holds a lanthanide's 4f shell in the core, it uses pslibrary's PAW files with an added f projector. That projector was set by agreement with VASP, so a repeat in VASP isn't wholly independent. "}, "run_times": ["melt and quench of 2 cells with the learned potential PET-MAD, 64 runs (170 atoms): 2,602 to 6,623 s each on 4 vCPUs (AMD EPYC, Intel Xeon).", "r²SCAN relaxation in our DFT code, 128 runs (170 atoms): 112 to 731 s each on 16 vCPUs (AMD EPYC, Intel Xeon).", "HSE06 single point in our DFT code, 4 runs (170 atoms): 587 to 910 s each on 16 vCPUs (AMD EPYC, Intel Xeon)."]}